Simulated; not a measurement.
{"formula": "NiAuSe4", "space_group": "P2/m", "property": "magnetic ground state among collinear orders", "method": {"name": "r²SCAN", "program": "dft", "known_error": "On metals of V to Ni other than oxides and halides in our tests, it told rightly whether a magnet has a net moment or is an antiferromagnet in 82 of 96, made strong magnets' net moments 14% too large on average, and gave moments to 13 of 22 that have no magnetic order. Its competing phases and elements may have used any of our builds. Put on one zero, their energies agreed within 0.13 meV per atom in nine of ten, but about one magnetic run in fifty ended in another state."}, "notes": ["The moments are spins alone, and a site's is that within a sphere whose radius is about 0.4 of its atom's shortest bond.", "The values with spin–orbit coupling rest on a further run, with no atom moved and the spins started along c. All the others leave it out.", "The polarisation is averaged over about 0.1 eV.", "Moments that are too large can reverse the polarisation's sign, as they do in iron.", "In our tests r²SCAN made most magnetic metals' net moments too large, a few by over half. A weak moment can be several times too large, and even a large one may not be real.", "Without a U, r²SCAN can turn an insulating sulfide or selenide with moments into a metal, as r²SCAN did GaV₄S₈ in our tests, though most such metals had no gap in HSE06 either."], "caution": "Some of these results are doubtful; see the notes after them.", "values": {"magnetic_order": "ferromagnetic", "kind_of_order_is_decided_in_this_method": true, "net_moment_μB_per_formula_unit": 1.0, "magnetisation_T": 0.091, "site_moments_μB": {"Ni": 0.87}, "spin_polarisation_at_fermi_level_percent": 79, "with_spin_orbit": {"sizes_of_spin_moments_μB": {"Ni": 0.87}, "net_spin_moment_μB_per_formula_unit": 1.01}, "without_it_on_the_same_k_points": {"sizes_of_spin_moments_μB": {"Ni": 0.87}, "net_spin_moment_μB_per_formula_unit": 1.02}, "list_of_orders": [{"order": "parallel spins", "energy_meV_per_magnetic_atom": 0}, {"order": "spins opposed in none of the Ni–Ni pairs at 3.69 Å, none at 4.89 Å and all at 7.16 Å", "energy_meV_per_magnetic_atom": 13.9}, {"order": "spins opposed in all of the Ni–Ni pairs at 3.69 Å, all at 4.89 Å and all at 7.16 Å", "energy_meV_per_magnetic_atom": 15.5}, {"order": "spins opposed in all of the Ni–Ni pairs at 3.69 Å, all at 4.89 Å and none at 7.16 Å", "energy_meV_per_magnetic_atom": 26}]}, "structure": {"cell": {"a": 4.894, "b": 3.691, "c": 7.164, "beta": 88.73}, "sites": [["Ni", "1a", 0, 0, 0], ["Au", "1f", 0, 0.5, 0.5], ["Se", "2m", 0.208, 0, 0.6848], ["Se", "2n", 0.3025, 0.5, 0.0987]], "relaxed_in": "r²SCAN", "starting_structure": "a calculated one from the Alexandria database"}, "ground_state": {"method": "r²SCAN", "program": "dft", "energy_above_hull_meV_per_atom": 11}, "notes_on_the_results": {"notes": ["By their coarse meshes of k-points, the list's energies can be several meV off.", "This is the lowest state found from 11 collinear starts. The list's distances and energies, per Ni, are from rougher runs with fewer k-points, on the structure relaxed from parallel spins. With the two compared states relaxed and with the full k-points, the best other state (spins opposed in all of the pairs at 3.69 Å, all at 4.89 Å and all at 7.16 Å) lies 11.6 meV per Ni higher. The list leaves out further states, from +31 up."]}}